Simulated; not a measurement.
{"formula": "RhPd5Zn6", "space_group": "Cmmm", "property": "optical response and colour of a metal", "method": {"name": "r²SCAN", "program": "dft", "known_error": "In our tests on 21 metals, its reflectance near 633 nm missed the measured one by 4 percentage points in the median, but by 19 to 28 in copper, TiN and AuAl₂, and in an earlier test by 38 in VN."}, "notes": ["The spectrum is that of independent particles, without local fields or spin–orbit coupling. The free electrons' damping isn't calculated, but taken as 0.1 eV. The transitions between bands are smeared by 0.1 eV, and their lifetimes, which would smooth peaks and dips, are left out.", "A reflectance is a flat surface's at normal incidence, and the colour is that of its mirror reflection in daylight. They and ε are means over polarisations. The film is free-standing and has that mean ε, and the sunlight is AM1.5G. The sphere is far smaller than the wavelength, and a value for a range is a mean over photon energy.", "The lowest plasmon is taken as the first energy at which ε₁ rises through zero with an ε₂ under 2, or under 5 if that zero is sharp."], "values": {"unscreened_plasma_energy_of_free_electrons_eV": 5.96, "least_unscreened_plasma_energy_over_polarisations_eV": 5.56, "polarisation_of_plasmon_and_onset": "along c", "lowest_plasmon_eV": null, "interband_onset_eV": null, "reflectance_percent": {"450 nm": 50, "550 nm": 53, "633 nm": 57, "650 nm": 57}, "permittivity_at_633_nm": {"ε1": -5.3, "ε2": 15}, "interband_ε2": {"0.5 eV": 40, "0.75 eV": 25, "1 eV": 21, "1.25 eV": 16, "1.5 eV": 16, "2 eV": 14, "3 eV": 9.8, "5 eV": 7.4}, "plasmonic_quality_−ε1/ε2_at_633_nm": 0.36, "colour_CIELAB": {"L*": 78, "a*": 2, "b*": 4, "C*": 4}, "sunlight_absorbed_by_an_opaque_piece_percent": 36, "daylight_through_a_10_nm_film_percent": 33, "width_of_hyperbolic_range_eV": 0.0, "absorption_of_a_small_sphere_in_water_um2_per_um3": {"400 to 700 nm": 22, "700 to 1350 nm": 6.2}, "mean_interband_ε2_from_800_to_2500_nm": 22}, "structure": {"cell": {"a": 4.203, "b": 12.606, "c": 6.241}, "sites": [["Rh", "2a", 0, 0, 0], ["Pd", "2d", 0, 0, 0.5], ["Pd", "4i", 0, 0.3322, 0], ["Pd", "4j", 0, 0.3323, 0.5], ["Zn", "4l", 0, 0.5, 0.2456], ["Zn", "8n", 0, 0.165, 0.2478]], "relaxed_in": "r²SCAN", "starting_structure": "a calculated one from the Alexandria database"}, "ground_state": {"method": "r²SCAN", "program": "dft", "energy_above_hull_meV_per_atom": 1, "magnetic_order": "none"}, "notes_on_the_results": {"notes": ["The free electrons' plasma energy is 5.96 eV (5.6 along a, 5.6 along b and 6.6 along c). The plasmon is given for light polarised along c, where the crystal conducts best. That polarisation's ε₁ first rises through zero at 4.15 eV, but with an ε₂ of 4.9 that is too damped to count as a plasmon. With such a loss a zero counts only if its width is under a fifth of its energy, and this one's width is 2.17 eV. That polarisation has no plasmon up to 24 eV.", "Up to 8 eV, the mean ε₂ of the transitions between bands has a local peak of 7.6 at 5.1 eV. For light polarised along c, the ε₂ of the transitions between bands is already over 1 at 0.3 eV, the lowest energy that is looked at, so no onset is given.", "At 633 nm, depending on the polarisation, it reflects 55% along a, 56% along b and 60% along c, a contrast of 6 points by the unrounded values.", "Between 0.5 and 5 eV, a small sphere of it in water absorbs with its most prominent peak at 4.04 eV, where its cross-section for each volume is 61 μm² per μm³ and ε is −0.44 + 5.2i for the polarisation that absorbs most. The sphere's plasmon needs ε₁ near −3.5 and a small ε₂.", "From 4.97 eV to 5.29 eV, ε₁ is negative for one polarisation and positive for another, and that is the widest of several such stretches. But to count as hyperbolic it has to be larger in size than ε₂ in both, and no such range is 0.05 eV wide. Within that stretch it comes nearest at 5.19 eV, where ε is 0.52 + 7.9i along a, 0.46 + 8.0i along b and −0.40 + 6.1i along c."]}, "run_times": {"this_property": ["r²SCAN single point with independent-particle optics (12 atoms, 360 k-points, 180-point k-mesh for the optics, 173 bands, k·p interpolation between the k-points): 2.4 min on 4 vCPUs (AMD EPYC)."]}}